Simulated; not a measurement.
{"formula": "GdCu2", "space_group": "Imma", "property": "relaxed structure and formation energy", "method": {"name": "r²SCAN", "program": "dft", "known_error": "On alloys and other crystals with few anions or none in our tests, it missed measured formation enthalpies by 0.05 eV per atom and volumes by 1.5% on average."}, "notes": ["A learned potential took the relaxation's first steps, and DFT finished it. No distortion of lower symmetry was looked for, except any that an order of spins or orbitals brings, so the crystal may be unstable against one.", "The hull is built from a list of measured and predicted phases of these elements, in the same method. Most of those were relaxed by a learned potential and then loosely by DFT, which in a few left the potential's cell as it was.", "In our tests the cohesive energies of 22 transition metals missed by 0.4 eV per atom on average, and a compound carries its elements' errors in proportion.", "The states at the Fermi level are averaged over about 0.1 eV.", "The formation energy is relative to ferromagnetic hcp Gd and fcc Cu.", "r²SCAN can choose the wrong magnetic order in a metal."], "structure": {"cell": {"a": 4.305, "b": 6.878, "c": 7.269}, "sites": [["Gd", "4e", 0, 0.25, 0.0434], ["Cu", "8h", 0, 0.0547, 0.6652]], "relaxed_in": "r²SCAN", "before_relaxation": {"source": "a calculated one from the Materials Project", "space_group": "Imma", "cell": {"a": 4.303, "b": 6.882, "c": 7.273}, "sites": [["Gd", "4e", 0, 0.25, 0.0434], ["Cu", "8h", 0, 0.054, 0.665]]}}, "values": {"formation_energy_eV_per_atom": -0.202, "energy_above_hull_meV_per_atom": 0, "cohesive_energy_eV_per_atom": 4.14, "band_gap_eV": 0.0, "states_at_fermi_level_per_eV_per_atom": 0.54, "unenhanced_sommerfeld_coefficient_mJ_per_K2_per_mol_of_atoms": 1.28, "density_g_per_cm3": 8.77, "volume_Å3_per_atom": 17.94, "magnetic_order": "antiferromagnetic", "kind_of_order_is_decided_in_this_method": true, "net_moment_μB_per_formula_unit": 0.0, "dimensions_of_bonding": 3, "is_polar": false, "nearest_neighbours_Å": {"Cu–Cu": 2.48, "Gd–Cu": 2.96}, "neighbours": {"Gd": "12 Cu at 2.96 to 3.13 Å and 4 Gd (2 at 3.50 and 2 at 3.70 Å)", "Cu": "4 Cu (2 at 2.48, 1 at 2.52 and 1 at 2.69 Å) and 6 Gd at 2.96 to 3.13 Å"}, "lowest_mixture_of_other_formulas": [{"formula": "Gd3Cu5", "space_group": "Cmcm", "share_of_atoms": 0.762, "formation_energy_eV_per_atom": -0.192, "structure_is_by_analogy": true}, {"formula": "GdCu4", "space_group": "C2/m", "share_of_atoms": 0.238, "formation_energy_eV_per_atom": -0.173, "structure_is_by_analogy": true}], "energy_above_that_mixture_meV_per_atom": -14}, "measured": ["The measured magnetic order is antiferromagnetic, in a 120° pattern, at 2 K, by neutron diffraction, on a single crystal (Karube et al., arXiv:2409.17478, 2024).", "The measured Néel temperature is 40 K, from the magnetic susceptibility, on a single crystal (Karube et al., arXiv:2409.17478, 2024).", "The measured melting point is 1133 K, from an assessed phase diagram (assessed by the Alloy Phase Diagram Program).", "A real order can be non-collinear, or repeat over a longer distance than any of the few arrangements that are calculated."], "notes_on_the_results": {"notes": ["Learned potentials relaxed some other structures of this formula and put them higher, and DFT didn't calculate them, so one may still be lower. The nearest are in space groups P6/mmm and I4/mmm, and are estimated to lie about 15 and 130 meV per atom higher.", "The relaxed crystal is itself among the listed phases, one from the Materials Project, and the Materials Project or the COD lists a sample in its space group."]}, "run_times": {"relaxation_and_ground_state": ["r²SCAN single point, 8 runs (spin-polarised): from 20 s (6 atoms, 96 k-points) to 6.1 min (6 atoms, 864 k-points) on 4 vCPUs, summing to 11 min.", "r²SCAN single point, 9 runs (spin-polarised): from 12 s (12 atoms, 160 k-points, light settings) to 87 s (24 atoms, 216 k-points) on 16 vCPUs, summing to 5.2 min.", "r²SCAN relaxation (6 atoms, 360 k-points, spin-polarised, 7 steps): 76 s on 16 vCPUs (AMD EPYC).", "r²SCAN single point with band energies (24 atoms, 216 k-points, bands at 126 k-points, spin-polarised): 4.2 min on 16 vCPUs (AMD EPYC).", "Together these used 3.5 vCPU-hours."]}}